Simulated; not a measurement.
{"formula": "Tl2PaTaO6", "space_group": "Fm-3m", "property": "band gap", "method": {"name": "HSE06, without phonons or spin–orbit coupling, but for the values that name the coupling", "program": "dft", "known_error": "In our three tests on gaps that end in an empty f level, HSE06 without spin–orbit coupling lay 0 to 1.1 eV above the measured optical gap."}, "notes": ["The change that spin–orbit coupling makes to the gap is from HSE06 made self-consistent with it.", "The remaining notes are on the crystal's structure and ground state.", "Few compounds of Pa have been made, so a missing competing phase is likelier than usual."], "structure": {"cell": {"a": 8.416}, "sites": [["Tl", "8c", 0.25, 0.25, 0.25], ["Pa", "4a", 0, 0, 0], ["Ta", "4b", 0.5, 0.5, 0.5], ["O", "24e", 0.2618, 0, 0]], "relaxed_in": "r²SCAN", "starting_structure": "a calculated one from the Alexandria database"}, "values": {"band_gap_eV": 3.15, "gap_type": "indirect", "valence_top_at": "X", "conduction_bottom_at": "L", "least_direct_gap_eV": 3.25, "least_direct_gap_at": "X", "band_gap_with_spin_orbit_eV": 3.01, "least_direct_gap_with_spin_orbit_eV": 3.17}, "ground_state": {"method": "r²SCAN", "program": "dft", "energy_above_hull_meV_per_atom": 29, "band_gap_eV": 2.11, "band_gap_with_spin_orbit_eV": 1.98, "magnetic_order": "none"}, "run_times": {"this_property": ["HSE06 single point with band energies, 2 runs (10 atoms): 8 s (3×3×3 k-mesh, bands at 2 k-points) and 21 s (4×4×4 k-mesh, bands at 1 k-point) on 16 vCPUs (Intel Xeon).", "HSE06+SOC single point with band energies (10 atoms, 3×3×3 k-mesh, bands at 2 k-points): 2.5 min on 16 vCPUs (Intel Xeon).", "Together these used 49 vCPU-minutes."]}}